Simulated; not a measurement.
{"step": "Al(C2H5)2(Cp)* → Al(C2H5)2* + (Cp)*", "abbreviations": {"Cp": "cyclopentadienyl, C5H5"}, "face": "CoAl(110)", "about": "Part of a network of reactions for the thermal atomic layer deposition of CoAl on itself. The slab was cut from the crystal at rev-vdW-DF2's lattice (a = 2.839 Å), and is 6.2 Å thick, with its lowest 50% of atoms held and Al and Co outermost. It's the face that NiAl and RhAl have lowest in rev-vdW-DF2, and its surface energy is 5% above that of CoAl's own lowest, (210), at the middle of the film's range of chemical potentials. In rev-vdW-DF2's tests of this slab with Cl, CO and an adatom, a finer k-mesh than the energies' moved an energy of adsorption by up to 0.02 eV (0.8%), a wider cell (where the site was the same) by 0.006 eV (0.3%), and more held layers by 0.04 eV (1.9%), where the percentages are of those energies' mean size. The clean slab has no moment in rev-vdW-DF2, but r²SCAN+rVV10 has a magnetic state that is 41 meV an atom lower, which isn't used.", "method": "Plane-wave PAW DFT in our DFT code. rev-vdW-DF2 made the structures and vibrations, from starts that learned potentials proposed, and r²SCAN+rVV10, optB88-vdW and RPBE are single points on those structures. optB88-vdW is close kin to rev-vdW-DF2, so their agreement shows little, and RPBE has no dispersion, so it binds large fragments too weakly. A star marks what is adsorbed. Each fragment is alone in its cell on a clean face, where a film that grows is crowded and rough. Energies are electronic, with no zero-point energy unless they say so. The slab is Al56Co56, with its lowest 56 atoms held, in a cell of 1.60 nm² by 25 Å, with a dipole correction. Its k-mesh is 2×2 shifted for structures and 2×2 shifted for energies, which are extrapolated from a Gaussian smearing of 0.2 eV. Each energy had a search for lower electronic states. rev-vdW-DF2's also tested for a magnet, and the other methods have spin only where it found one. Wavenumbers are with the slab held still, so by the reduced mass the stretch of a bond to one of its atoms is too low, by up to about half where that atom is much the lighter. Reactants and products are each at their lowest found, and apart, from runs that aren't among those timed here. Free molecules and solids were relaxed in rev-vdW-DF2 too, in cells and meshes of their own, and each method has one cutoff for them and the slab. Atoms count as bonded within 1.22 times the sum of their covalent radii plus 0.1 Å, and hollows of different stacking aren't told apart.", "search": "The learned potential PET-MAD began 32 scans, and refined the lowest, which it also tried at 24 other places. Another learned potential climbed from 32 copies of the lowest tops. DFT tried 4 of the lowest paths, and a lower one may exist. Moves between sites and conformers are taken to be faster than the step. One calculator jumped between all these structures, which is the likely cause of any warning on its trajectory's energy.", "known_errors": ["Against 15 barriers of small molecules on Ru, Rh, Ir and NiAl, derived from measurements (three are those of functionals that match molecular beams, one of them RPBE), the mean absolute error was 0.41 eV (46% of the mean size) in rev-vdW-DF2, 0.50 (55%) in r²SCAN+rVV10, 0.35 (39%) in optB88-vdW and 0.16 (18%) in RPBE. On average rev-vdW-DF2 put the 7 from the gas 0.56 eV (77%) too low, the 5 splittings on the surface 0.29 eV (31%) too low and the 3 recombinations 0.28 eV (22%) too high. In rev-vdW-DF2, 29 differences between them of over 0.2 eV (0.87 on average) were 58% off, and 86% had the right sign. So rev-vdW-DF2 missed our pass mark (0.2 eV and 25%, with differences under 50% off and 85% right in sign). RPBE met it. Trends between faces are barely tested. No measured case had a halogen, a precursor or a large ligand, or was on Mo or a silicide.", "In all 26 whole reactions that were checked against tabulated enthalpies (of metal halides, carbonyls and RuO₄), all four methods put the way from the gaseous precursor to the film too far uphill, by a mean 1.6 to 1.9 eV a molecule (47% to 57% of the mean size). Their spread doesn't show this error, and how it's shared among the steps is unknown.", "A random 162 steps were searched again on PET-MAD alone, about three times as hard and from another seed. In rev-vdW-DF2 its top was over 0.1 eV lower (about 14% of a typical barrier) in 24, and that much higher in 11. Only 10 of the lower ones were converged saddles that lead to the products, and those were at most 0.5 eV lower.", "As a test of the program alone, VASP made r²SCAN+rVV10 single points on the same structures for 1099 steps of smaller fragments without spin. Its barriers differed from our DFT code's by a mean 0.004 eV (0.6% of their mean size), and by at most 0.03."], "outcome": "In DFT a rough band between a minimum of the reactants and one of the products showed no saddle above both, so the top is the highest minimum on it.", "top_above_the_reactants_eV": {"rev-vdW-DF2": 0.53, "r²SCAN+rVV10": 0.73, "optB88-vdW": 0.4, "RPBE": 0.26, "range": "0.47 eV, 98% of their mean size (0.33 eV without RPBE)"}, "top_above_the_free_molecule_eV": {"rev-vdW-DF2": -2.54, "r²SCAN+rVV10": -2.88, "optB88-vdW": -2.4, "RPBE": -0.63, "range": "2.25 eV, 107% of their mean size (0.48 eV without RPBE)", "signs": "agree"}, "reaction_energy_eV": {"rev-vdW-DF2": 0.27, "r²SCAN+rVV10": 0.33, "optB88-vdW": 0.25, "RPBE": 0.06, "range": "0.27 eV, 119% of their mean size (0.08 eV without RPBE)", "signs": "agree"}, "rates": {"about": "By transition-state theory, at kT/h over the highest in free energy of the top and the two sides, with no tunnelling, diffusion or count of equivalent paths. Where two fragments meet, a constant is per site, and is to be multiplied by both coverages. The adsorbate's atoms vibrate harmonically on a rigid slab, with imaginary modes and those under 50 cm⁻¹ raised to that, which understates the entropy of what is loosely bound.", "°C": [200, 300, 400], "forward": {"rev-vdW-DF2_zero_point_change_to_the_top_eV": -0.02, "rev-vdW-DF2_prefactor_over_the_top_at_300_°C_per_s": "5.7e+14", "log10_rate_constant_per_s": {"rev-vdW-DF2": [9.2, 10.3, 11.1], "r²SCAN+rVV10": [7.1, 8.6, 9.6], "optB88-vdW": [10.6, 11.4, 12.0], "RPBE": [12.1, 12.7, 13.1], "range": [5.0, 4.1, 3.5], "range_without_RPBE": [3.5, 2.8, 2.4]}}, "backward": {"rev-vdW-DF2_zero_point_change_to_the_top_eV": 0.0, "rev-vdW-DF2_prefactor_over_the_top_at_300_°C_per_s": "4.4e+13", "log10_rate_constant_per_s": {"rev-vdW-DF2": [10.8, 11.4, 11.8], "r²SCAN+rVV10": [9.4, 10.2, 10.8], "optB88-vdW": [11.9, 12.3, 12.6], "RPBE": [11.5, 11.9, 12.3], "range": [2.5, 2.1, 1.8], "range_without_RPBE": [2.5, 2.1, 1.8]}}, "from_the_gas": {"about": "Of an ideal gas that is trapped at every collision, and then either leaves or takes this step, on 15 sites a nm².", "collisions_per_site_and_s_at_10_Pa": [6600.0, 6000.0, 5500.0], "log10_chance_per_collision": {"rev-vdW-DF2": [0.0, 0.0, 0.0], "r²SCAN+rVV10": [0.0, 0.0, 0.0], "optB88-vdW": [0.0, 0.0, 0.0], "RPBE": [-0.1, -0.6, -1.1], "range": [0.1, 0.6, 1.1], "range_without_RPBE": [0.0, 0.0, 0.0]}}}, "in_rev-vdW-DF2": {"apart": {"Al(C2H5)2(Cp)*": "Al to 2 Al and 2 Co; C to 1 Co (×3); C to 1 Al; C to 1 Al and 1 Co (×2)", "Al(C2H5)2*": "Al to 2 Al and 2 Co; C to 1 Co", "(Cp)*": "C to 1 Al; C to 1 Co (×2); C to 1 Al and 1 Co (×2)"}, "along_the_path": {"before": {"eV_against_the_top_on_the_structures_mesh": -0.5, "parting_Al1–C16_Å": 2.19, "bonded": "Al to 2 Al and 2 Co; C to 1 Co (×3); C to 1 Al; C to 1 Al and 1 Co (×2)"}, "top": {"eV_against_the_top_on_the_structures_mesh": 0.0, "parting_Al1–C16_Å": 3.21, "bonded": "Al to 2 Al and 1 Co; C to 1 Al; C to 1 Co (×2); C to 1 Al and 1 Co (×2)"}, "after": {"eV_against_the_top_on_the_structures_mesh": 0.0, "parting_Al1–C16_Å": 3.21, "bonded": "Al to 2 Al and 1 Co; C to 1 Al; C to 1 Co (×2); C to 1 Al and 1 Co (×2)"}}, "at_the_top": {"bonds_to_the_slab_Å": {"Al1–Co(s)": [2.35], "Al1–Al(s)": [3.07, 3.09], "C16–Al(s)": [2.1], "C18–Co(s)": [2.1], "C20–Co(s)": [2.12], "C20–Al(s)": [2.43], "C22–Co(s)": [2.09], "C22–Al(s)": [2.48], "C24–Co(s)": [2.1]}, "own_bonds_Å": {"Al1–C2": 2.01, "C2–C5": 1.54, "Al1–C9": 2.01, "C9–C12": 1.54, "C16–C18": 1.48, "C18–C20": 1.45, "C20–C22": 1.5, "C16–C24": 1.48, "C22–C24": 1.44}, "bader_charge_e": -0.56, "bader_charges_e": {"Al1": 1.99, "C2": -0.63, "C5": 0.02, "C9": -0.65, "C12": 0.03, "C16": -0.47, "C18": -0.16, "C20": -0.28, "C22": -0.25, "C24": -0.15}, "work_function_eV": {"clean": 5.01, "with_it": 4.59}, "d_band_centre_of_the_bonded_atoms_when_clean_eV": -0.72, "largest_move_of_a_slab_atom_Å": 0.17, "wavenumbers_cm-1": "16 47 57 58 85 96 114 133 147 148 154 161 202 216 264 271 313 320 357 502 535 548 561 581 621 696 732 746 807 817 875 878 885 894 918 925 928 942 945 961 979 1026 1031 1139 1155 1198 1205 1213 1227 1244 1308 1328 1357 1361 1385 1395 1434 1445 1447 1454 2873 2892 2900 2919 2924 2934 2949 2967 2970 2996 3002 3034 3043 3064 3090", "structure_Å": "Al1 0.00 0.00 2.08; C2 -0.32 -1.60 3.24; H3 -1.00 -2.33 2.76; H4 -0.85 -1.26 4.15; C5 1.00 -2.28 3.63; H6 1.70 -1.58 4.12; H7 0.84 -3.12 4.33; H8 1.52 -2.70 2.75; C9 0.59 1.56 3.20; H10 1.70 1.45 3.23; H11 0.45 2.53 2.70; C12 0.03 1.60 4.63; H13 -1.07 1.74 4.63; H14 0.23 0.66 5.17; H15 0.46 2.42 5.22; C16 -3.09 0.89 2.08; H17 -2.65 0.25 2.86; C18 -2.65 2.30 1.94; H19 -1.74 2.65 2.44; C20 -3.81 3.16 1.82; H21 -3.84 4.13 2.31; C22 -5.02 2.28 1.83; H23 -5.94 2.61 2.30; C24 -4.56 0.91 1.93; H25 -5.18 0.14 2.41; Al(s) -0.46 2.17 -0.07; Al(s) 1.90 -1.15 -0.03; Co(s) -0.35 -0.28 -0.23; Al(s) -2.66 0.42 0.08; Co(s) -2.80 3.00 -0.03; Al(s) -5.13 3.85 -0.09; Co(s) -5.12 1.35 -0.05"}}, "notes": ["Whatever has over nine atoms other than H is in a wider cell than the rest. Each energy is taken against its own cell's clean slab.", "Another path has a saddle in rev-vdW-DF2, at +0.12 eV from this top.", "No barrier was sought between the gas and its adsorbed state."], "doubts": ["Some of these results are doubtful; see the notes after them."], "notes_on_the_results": {"doubts": ["Al(C2H5)2(Cp)* has a ring that lies on the slab, and holds its Al by only one carbon, so it's well on the way to splitting.", "The top had the program's warning on its electronic state: unconfirmed nonmagnetic state."]}, "run_times": ["a search for a fragment's poses with the learned potential PET-MAD (137 atoms): 1,736 s on 16 vCPUs (AMD EPYC).", "a search for a step's saddles with the learned potential PET-MAD (137 atoms): 2,224 s on 16 vCPUs (AMD EPYC).", "rev-vdW-DF2 search for a saddle and its ends in our DFT code, with the learned potential PET-MAD choosing the steps, 2 runs (137 atoms): 837 to 4,432 s each on 16 vCPUs (AMD EPYC).", "rev-vdW-DF2 relaxation of a slab in our DFT code (112 atoms): 90 s on 16 vCPUs (AMD EPYC).", "rev-vdW-DF2 single point on a slab in our DFT code, with a search for lower electronic states, 3 runs (112 to 137 atoms): 39 to 3,773 s each on 16 vCPUs (AMD EPYC).", "r²SCAN+rVV10 single point on a slab in our DFT code, with a search for lower electronic states, 2 runs (112 to 137 atoms): 166 to 229 s each on 16 vCPUs (AMD EPYC).", "optB88-vdW single point on a slab in our DFT code, with a search for lower electronic states, 2 runs (112 to 137 atoms): 47 to 59 s each on 16 vCPUs (AMD EPYC).", "RPBE single point on a slab in our DFT code, with a search for lower electronic states, 2 runs (112 to 137 atoms): 36 to 37 s each on 16 vCPUs (AMD EPYC).", "searches for saddles and their ends with a learned potential, and not DFT (137 atoms): 13 s on one shared H100.", "rev-vdW-DF2 force constants of an adsorbate by finite differences in our DFT code, 5 runs (137 atoms): 630 to 945 s each on 16 vCPUs (AMD EPYC)."]}